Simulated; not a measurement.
{"series": "Fluorite oxides with 2 Al on cation sites, 2 Y on cation sites and 2 anion vacancies, in a cell of 32 formula units, stress-free", "what_changes": "the host", "about": "These values are gathered from the members' own records, and the series may have further members that aren't given here. A pair of members is compared in the methods that have both. The methods disagree on it if two put it in opposite orders, each by more than any stated margin, and it's otherwise too close to tell if one is within that margin. Signs are counted likewise. A percentage is null where the mean size is within the margin. Agreement between methods doesn't show that they're right.", "quantities": [{"quantity": "the monoclinic (P2₁/c) phase's energy over the polar phase's, in meV per formula unit", "methods_and_checks": ["DFT, from structures that the learned potential PET-MAD proposed. Each semilocal functional has its own relaxations, and any other method is a single point on those of r²SCAN+rVV10. The nearest checks against measurements follow, for r²SCAN+rVV10. The tetragonal phase's energy over the monoclinic's at 0 K, against the heats of that change in hot HfO2 and ZrO2: 28% too high on 2 values (mark 30%); the change is 98% off. This missed our marks. Whether the dopants with which one lab found a high remanent polarisation (Y, La, Sr, Ba, Nd, Sm and Er) favour polar over monoclinic HfO2, at 6.25%, more than those with a low one (Al, Ga, In, Mg, Co and Ni): 42 of 42 pairs go the right way. This met our marks. The order within either group wasn't tested. Which way HfO2's phases move with more Y, Sr, Ba, Mg or Ce, against experiment: 5 of 6 go the right way. This met our marks. The wrong one is Mg's."], "members": [{"member": "Hf0.5Zr0.5O2", "r²SCAN": -47.4, "PBEsol": -47.1, "LDA": -32.8, "HSE06": -61.2}, {"member": "HfO2", "note": "The polar phase isn't kept in LDA. Its own record lists a doubt. The cell that is listed as the polar phase is strongly distorted, and lies 40% of the way to the tetragonal phase.", "r²SCAN": -49.8, "PBEsol": -49.0, "HSE06": -59.1}, {"member": "ZrO2", "note": "Its own record lists a doubt. Of two searches for the stress-free polar phase, before any neutral vacancy was added, the less distorted cell was kept, which lay 13% of the way to another phase or variant. The other, at 38%, was 8 meV per formula unit lower in r²SCAN+rVV10.", "r²SCAN": -51.1, "PBEsol": -53.4, "LDA": -41.5, "HSE06": -65.1}]}, {"quantity": "the tetragonal (P4₂/nmc) phase's energy over the polar phase's, in meV per formula unit", "methods_and_checks": ["DFT, from structures that the learned potential PET-MAD proposed. Each semilocal functional has its own relaxations, and any other method is a single point on those of r²SCAN+rVV10. The nearest checks against measurements follow, for r²SCAN+rVV10. The tetragonal phase's energy over the monoclinic's at 0 K, against the heats of that change in hot HfO2 and ZrO2: 28% too high on 2 values (mark 30%); the change is 98% off. This missed our marks. Whether the dopants with which one lab found a high remanent polarisation (Y, La, Sr, Ba, Nd, Sm and Er) favour polar over monoclinic HfO2, at 6.25%, more than those with a low one (Al, Ga, In, Mg, Co and Ni): 42 of 42 pairs go the right way. This met our marks. The order within either group wasn't tested. Which way HfO2's phases move with more Y, Sr, Ba, Mg or Ce, against experiment: 5 of 6 go the right way. This met our marks. The wrong one is Mg's."], "members": [{"member": "Hf0.5Zr0.5O2", "note": "Its own record lists a doubt. The cell that is listed as tetragonal is so only on average. It has distorted with the cell's own period, and only 43% of the Hf and Zr that could have eight bonds keep them. An undistorted tetragonal phase would lie higher.", "r²SCAN": -52.5, "PBEsol": -50.1, "LDA": -57.5, "HSE06": -56.9}, {"member": "HfO2", "note": "The polar phase isn't kept in LDA. Its own record lists a doubt. The cell that is listed as the polar phase is strongly distorted, and lies 40% of the way to the tetragonal phase. The cell that is listed as tetragonal is so only on average. It has distorted with the cell's own period, and only 33% of the Hf and Zr that could have eight bonds keep them. An undistorted tetragonal phase would lie higher. In r²SCAN, the tetragonal phase distorted past our own limits for counting it as that phase.", "PBEsol": -39.6, "HSE06": -44.5}, {"member": "ZrO2", "note": "Its own record lists a doubt. Of two searches for the stress-free polar phase, before any neutral vacancy was added, the less distorted cell was kept, which lay 13% of the way to another phase or variant. The other, at 38%, was 8 meV per formula unit lower in r²SCAN+rVV10.", "r²SCAN": -49.6, "PBEsol": -54.0, "LDA": -76.2, "HSE06": -48.3}]}, {"quantity": "the polar phase's gap, in eV", "methods_and_checks": ["DFT, from structures that the learned potential PET-MAD proposed. Each semilocal functional has its own relaxations, and any other method is a single point on those of r²SCAN+rVV10. The gap counts a defect's level. The nearest checks against measurements follow. The HSE06 gap, against a film of Hf0.5Zr0.5O2: 6% too high on 1 value (mark 10%). This met our marks."], "members": [{"member": "Hf0.5Zr0.5O2", "r²SCAN+rVV10": 4.01, "r²SCAN": 4.05, "PBEsol": 3.53, "LDA": 3.5, "HSE06": 5.11}, {"member": "HfO2", "note": "The polar phase isn't kept in LDA. Its own record lists a doubt. The cell that is listed as the polar phase is strongly distorted, and lies 40% of the way to the tetragonal phase.", "r²SCAN+rVV10": 4.64, "r²SCAN": 4.67, "PBEsol": 4.1, "HSE06": 5.77}, {"member": "ZrO2", "note": "Its own record lists a doubt. Of two searches for the stress-free polar phase, before any neutral vacancy was added, the less distorted cell was kept, which lay 13% of the way to another phase or variant. The other, at 38%, was 8 meV per formula unit lower in r²SCAN+rVV10.", "r²SCAN+rVV10": 3.79, "r²SCAN": 3.88, "PBEsol": 3.39, "LDA": 3.32, "HSE06": 4.9}], "agreement": {"margin": 0.03, "all methods": {"on_each_member's_sign": {"agree": 3, "disagree": 0}, "on_each_pair's_order": {"agree": 3, "disagree": 0}}, "r²SCAN against r²SCAN+rVV10": {"on_each_member's_sign": {"agree": 3, "disagree": 0}, "on_each_pair's_order": {"agree": 3, "disagree": 0}, "mean_difference": 0.0533, "mean_absolute_difference_as_percent_of_the_mean_size": 1.3, "mean_absolute_difference_in_changes_between_members_as_percent_of_their_mean_size": 7.1}, "PBEsol against r²SCAN+rVV10": {"on_each_member's_sign": {"agree": 3, "disagree": 0}, "on_each_pair's_order": {"agree": 3, "disagree": 0}, "mean_difference": -0.473, "mean_absolute_difference_as_percent_of_the_mean_size": 11.4, "mean_absolute_difference_in_changes_between_members_as_percent_of_their_mean_size": 16.5}, "HSE06 against r²SCAN+rVV10": {"on_each_member's_sign": {"agree": 3, "disagree": 0}, "on_each_pair's_order": {"agree": 3, "disagree": 0}, "mean_difference": 1.11, "mean_absolute_difference_as_percent_of_the_mean_size": 26.8, "mean_absolute_difference_in_changes_between_members_as_percent_of_their_mean_size": 3.5}, "LDA against r²SCAN+rVV10": {"on_each_member's_sign": {"agree": 2, "disagree": 0}, "on_each_pair's_order": {"agree": 1, "disagree": 0}, "mean_difference": -0.49, "mean_absolute_difference_as_percent_of_the_mean_size": 12.6, "mean_absolute_difference_in_changes_between_members_as_percent_of_their_mean_size": 18.2}}}, {"quantity": "the barrier to uniform reversal across the cation planes, in meV per formula unit", "methods_and_checks": ["DFT, from structures that the learned potential PET-MAD proposed. Each semilocal functional has its own relaxations, and any other method is a single point on those of r²SCAN+rVV10. A barrier is its top over the starting state, so it leaves out the larger climb from any lower structure on the way. Barriers have no measured values. The nearest checks against measurements follow, for r²SCAN+rVV10. The steepest slope of a uniform reversal's energy against its polarisation, on the route where it's least, against the coercive fields along c of (111) HfO2 films with Ce, Y or Zr: 7.7 times as large on 5 values (mark 50%). This missed our marks. Films switch by nuclei and moving walls."], "members": [{"member": "Hf0.5Zr0.5O2", "r²SCAN+rVV10": 147.4, "r²SCAN": 159.9, "PBEsol": 145.5, "LDA": 139.9, "HSE06": 176.1}, {"member": "HfO2", "note": "The polar phase isn't kept in LDA. Its own record lists a doubt. The cell that is listed as the polar phase is strongly distorted, and lies 40% of the way to the tetragonal phase.", "r²SCAN": 174.1, "PBEsol": 157.3, "HSE06": 187.5}, {"member": "ZrO2", "note": "No value, as the reversed state relaxed to a structure nearer to the tetragonal phase."}]}, {"quantity": "the barrier on the lowest free path found, in meV per formula unit", "methods_and_checks": ["DFT, from structures that the learned potential PET-MAD proposed. Each semilocal functional has its own relaxations, and any other method is a single point on those of r²SCAN+rVV10. A barrier is its top over the starting state, so it leaves out the larger climb from any lower structure on the way. On a free path the rows of atoms needn't reverse in step, so its barrier depends on the cell's size. The main method is r²SCAN+rVV10. The other methods have only the saddle that is highest in the main one. Barriers have no measured values. The nearest checks against measurements follow, for r²SCAN+rVV10. The steepest slope of a uniform reversal's energy against its polarisation, on the route where it's least, against the coercive fields along c of (111) HfO2 films with Ce, Y or Zr: 7.7 times as large on 5 values (mark 50%). This missed our marks. Films switch by nuclei and moving walls."], "members": [{"member": "Hf0.5Zr0.5O2", "note": "Not every route had a reversed state to search towards.", "r²SCAN+rVV10": 50.0, "r²SCAN": 53.9, "PBEsol": 48.5, "LDA": 45.5, "HSE06": 58.6}, {"member": "HfO2", "note": "The polar phase isn't kept in LDA. Not every route had a reversed state to search towards. Its own record lists a doubt. The cell that is listed as the polar phase is strongly distorted, and lies 40% of the way to the tetragonal phase.", "r²SCAN": 26.0, "PBEsol": 26.1, "HSE06": 26.1}, {"member": "ZrO2", "note": "No value, for a reason that its own record gives."}]}, {"quantity": "the polarisation that reverses across the cation planes, in μC/cm²", "methods_and_checks": ["DFT, from structures that the learned potential PET-MAD proposed. Each semilocal functional has its own relaxations, and any other method is a single point on those of r²SCAN+rVV10. The nearest checks against measurements follow, for r²SCAN+rVV10. The polarisation by the tetragonal route, against spontaneous ones inferred from Y-doped HfO2 films: 12% off on 3 values (mark 20%). This met our marks. That polarisation, against √3 times the remanent one of (111) HfO2 films with Ce, Y or Zr: 2.1 times as large on 5 values (mark 20%); the changes are 46% off; 2 of 2 go the right way. This missed our marks. A remanent value counts only the part of a film that is polar and switches."], "members": [{"member": "Hf0.5Zr0.5O2", "r²SCAN+rVV10": 77.6, "r²SCAN": 78.6, "PBEsol": 76.4, "LDA": 76.4}, {"member": "HfO2", "note": "The polar phase isn't kept in LDA. Its own record lists a doubt. The cell that is listed as the polar phase is strongly distorted, and lies 40% of the way to the tetragonal phase.", "r²SCAN": 84.9, "PBEsol": 83.9}, {"member": "ZrO2", "note": "No value, as the reversed state relaxed to a structure nearer to the tetragonal phase."}]}]}